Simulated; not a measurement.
{"formula": "Sc6MgIn", "space_group": "P4/mmm", "property": "plasma frequency and Fermi velocity", "method": {"name": "r²SCAN", "program": "The DFT code and BoltzTraP2 26.3.1", "known_error": "In our tests on 28 metals, its plasma frequencies missed the measured ones by 13% in the median and were mostly too high, most of all in the magnets Fe and FeSn, at 1.7 and 2.6 times the measured."}, "notes": ["BoltzTraP2 interpolated the bands from 264 irreducible k-points. The sums over the Fermi surface are at 300 K, without spin–orbit coupling. The plasma frequency is Drude's, unscreened. All electrons are taken to have one mean free path λ, which isn't calculated. Correlations that make electrons heavier are left out.", "These are the figures of the magnetic order that is given, and can change much with that order.", "The remaining notes are on the crystal's structure and ground state.", "r²SCAN can give a metal moments that are too large, or that the real one lacks, and can choose the wrong order."], "caution": "The crystal's structure or ground state is in some doubt; see the notes after the results.", "structure": {"cell": {"a": 4.545, "c": 9.205}, "sites": [["Sc", "1a", 0, 0, 0], ["Sc", "1b", 0, 0, 0.5], ["Sc", "4i", 0, 0.5, 0.2554], ["Mg", "1c", 0.5, 0.5, 0], ["In", "1d", 0.5, 0.5, 0.5]], "relaxed_in": "r²SCAN", "starting_structure": "a calculated one from the Alexandria database"}, "values": {"plasma_frequency_eV": 2.6, "rms_fermi_velocity_1e5_m_per_s": 2.68, "resistivity_times_mean_free_path_1e-16_ohm_m2": 21.8, "lowest_plasma_frequency_eV": 2.26, "highest_plasma_frequency_eV": 2.75, "resistivity_times_mean_free_path_along_best_axis_1e-16_ohm_m2": 19.3, "resistivity_times_mean_free_path_along_worst_axis_1e-16_ohm_m2": 29.1, "spin_polarisation_of_current_percent": 10}, "ground_state": {"method": "r²SCAN", "program": "dft", "energy_above_hull_meV_per_atom": 40, "magnetic_order": "ferromagnetic", "kind_of_order_is_decided_in_this_method": false}, "notes_on_the_results": {"notes": ["The plasma frequency is 2.75 eV in the ab plane and 2.26 along c, with a root mean square of 2.60.", "The resistivity times λ is 19.3 × 10⁻¹⁶ Ω m² in the ab plane and 29.1 along c, with a harmonic mean of 21.8.", "The mean plasma frequency is 1.92 eV for the majority spin and 1.74 eV for the minority spin, which add in squares. In these sums the two spins have 0.66 and 0.19 states per eV and atom, with root-mean-square velocities of 2.27 and 3.77 × 10⁵ m/s. With one relaxation time, the current's spin polarisation is 10%, in favour of the majority spin.", "The remaining notes are on the crystal's structure and ground state.", "The magnetic order is undecided, since the lowest states are too close to rank with confidence."]}, "run_times": {"this_property": ["r²SCAN single point with band energies, 5 runs (8 atoms, 486 k-points, spin-polarised): from 13 s (bands at 50 k-points) to 33 s (bands at 320 k-points) on 16 vCPUs (AMD EPYC), summing to 2.0 min.", "BoltzTraP2, band interpolation and Boltzmann transport, 3 runs (8 atoms, 15 bands): from 3 s (50 irreducible k-points) to 5 s (264 irreducible k-points) on 4 vCPUs (AMD EPYC), summing to 11 s.", "Together these used 33 vCPU-minutes."]}}